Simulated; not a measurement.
{"formula": "Sr3Pd4Ge4", "space_group": "Immm", "property": "relaxed structure and formation energy", "method": {"name": "r²SCAN", "program": "dft", "known_error": "On alloys and other crystals with few anions or none in our tests, it missed measured formation enthalpies by 0.05 eV per atom and volumes by 1.5% on average. Its competing phases and elements may have used any of our builds. Put on one zero, their energies agreed within 0.13 meV per atom in nine of ten, but about one magnetic run in fifty ended in another state."}, "notes": ["A learned potential took the relaxation's first steps, and DFT finished it. No distortion of lower symmetry was looked for, except any that an order of spins or orbitals brings, so the crystal may be unstable against one.", "The hull is built from a list of measured and predicted phases of these elements, in the same method. Most of those were relaxed by a learned potential and then loosely by DFT, which in a few left the potential's cell as it was.", "In our tests the cohesive energies of 22 transition metals missed by 0.4 eV per atom on average, and a compound carries its elements' errors in proportion.", "The states at the Fermi level are averaged over about 0.1 eV.", "A label such as Sr1 counts that element's sites, in the structure's order.", "The formation energy is relative to fcc Sr (ferromagnetic in r²SCAN, unlike the real metal; the moments lower that metal by about 8 meV per Sr atom), fcc Pd (ferromagnetic in r²SCAN, unlike the real metal; the moments lower that metal by about 10 meV per Pd atom) and diamond Ge.", "Our list of phases has no other structure of this formula, so none was compared."], "values": {"formation_energy_eV_per_atom": -0.774, "energy_above_hull_meV_per_atom": 0, "cohesive_energy_eV_per_atom": 4.16, "band_gap_eV": 0.0, "states_at_fermi_level_per_eV_per_atom": 0.44, "unenhanced_sommerfeld_coefficient_mJ_per_K2_per_mol_of_atoms": 1.03, "density_g_per_cm3": 6.71, "volume_Å3_per_atom": 22.04, "magnetic_order": "none", "dimensions_of_bonding": 3, "is_polar": false, "nearest_neighbours_Å": {"Ge–Ge": 2.45, "Pd–Ge": 2.51, "Sr–Ge": 3.29, "Sr–Pd": 3.33}, "neighbours": {"Sr1": "4 Pd at 3.33 Å and 8 Ge at 3.35 Å", "Sr2": "6 Ge (2 at 3.29 and 4 at 3.40 Å) and 8 Pd (4 at 3.33, 2 at 3.35 and 2 at 3.43 Å) [1 more Ge at 3.80 Å]", "Pd1": "4 Ge at 2.53 Å, 4 Pd at 3.12 Å and 4 Sr (2 at 3.35 and 2 at 3.43 Å)", "Pd2": "3 Ge (1 at 2.51 and 2 at 2.52 Å) and 6 Sr at 3.33 Å", "Ge1": "1 Ge at 2.45 Å, 2 Pd at 2.52 Å and 6 Sr (2 at 3.29 and 4 at 3.35 Å)", "Ge2": "5 Pd (1 at 2.51 and 4 at 2.53 Å) and 4 Sr at 3.40 Å [1 more Sr at 3.80 Å]"}, "lowest_mixture_of_other_formulas": [{"formula": "Sr5Pd6Ge6", "space_group": "Im-3m", "share_of_atoms": 0.773, "formation_energy_eV_per_atom": -0.785, "structure_is_by_analogy": true}, {"formula": "SrPd2Ge2", "space_group": "I4/mmm", "share_of_atoms": 0.227, "formation_energy_eV_per_atom": -0.731, "structure_is_from": "the Materials Project"}], "energy_above_that_mixture_meV_per_atom": -1}, "structure": {"cell": {"a": 4.376, "b": 4.457, "c": 24.86}, "sites": [["Sr", "2a", 0, 0, 0], ["Sr", "4j", 0.5, 0, 0.1464], ["Pd", "4i", 0, 0, 0.2485], ["Pd", "4j", 0.5, 0, 0.4004], ["Ge", "4i", 0, 0, 0.4508], ["Ge", "4j", 0.5, 0, 0.2993]], "relaxed_in": "r²SCAN", "before_relaxation": {"source": "a calculated one from the Open Quantum Materials Database", "space_group": "Immm", "cell": {"a": 4.42, "b": 4.491, "c": 25.008}, "sites": [["Sr", "2a", 0, 0, 0], ["Sr", "4j", 0.5, 0, 0.1467], ["Pd", "4i", 0, 0, 0.2483], ["Pd", "4j", 0.5, 0, 0.4007], ["Ge", "4i", 0, 0, 0.4505], ["Ge", "4j", 0.5, 0, 0.2997]]}}, "notes_on_the_results": {"notes": ["The relaxed crystal is itself among the listed phases, one from OQMD.", "No lower state came from starting with parallel or opposed spins."]}, "run_times": {"relaxation_and_ground_state": ["The learned potential PET-MAD, first guess at the structure, which DFT may not use (11 atoms): 17 s on 4 vCPUs (AMD EPYC).", "r²SCAN single point, 9 runs (11 atoms): from 13 s (128 k-points, light settings) to 35 s (128 k-points, spin-polarised, light settings) on 4 vCPUs (AMD EPYC), summing to 3.6 min.", "r²SCAN single point, 3 runs: from 15 s (22 atoms, 64 k-points, spin-polarised, light settings) to 25 s (22 atoms, 120 k-points, spin-polarised, light settings) on 16 vCPUs (AMD EPYC), summing to 56 s.", "r²SCAN relaxation (11 atoms, 144 k-points, 5 steps): 12 s on 16 vCPUs (AMD EPYC).", "r²SCAN single point with band energies (11 atoms, 200 k-points, bands at 171 k-points): 18 s on 16 vCPUs (AMD EPYC).", "Together these used 38 vCPU-minutes."]}}